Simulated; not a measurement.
{"formula": "Ba2SiSe4", "space_group": "P2_1/m", "property": "point defect", "of": {"defect": "Se vacancy", "site": ["Se", "4f", 0.0112, 0.5052, 0.277]}, "method": {"name": "HSE06 supercell at one k-point, with the atoms held where r²SCAN+rVV10 left them after a search in PBEsol, and corrected for its size", "program": "VASP 6.6.1, with our DFT code for the band gap and the permittivities, and pydefect 0.10.1 for the correction", "known_error": "Seven anion vacancies' levels were 0.5 eV from measured ones on average."}, "notes": ["The remaining notes are on the crystal's structure and ground state.", "The gap in r²SCAN+rVV10 is typically 20 to 30% too narrow, by our tests."], "caution": "Some of these results are doubtful; see the notes after them.", "values": {"host_band_gap_eV": 3.25, "stable_charges": [2, 1, 0], "further_charges_may_be_stable": true, "transition_levels": [{"charges": "+2/+1", "above_valence_band_eV": 1.0, "below_conduction_band_eV": 2.25}, {"charges": "+1/0", "above_valence_band_eV": 1.09, "below_conduction_band_eV": 2.16}]}, "structure": {"cell": {"a": 6.878, "b": 7.03, "c": 9.194, "beta": 109.24}, "sites": [["Ba", "2e", 0.2088, 0.25, 0.0415], ["Ba", "2e", 0.2956, 0.25, 0.5813], ["Si", "2e", 0.8007, 0.25, 0.2148], ["Se", "2e", 0.589, 0.25, 0.3595], ["Se", "2e", 0.6444, 0.25, 0.9534], ["Se", "4f", 0.0112, 0.5052, 0.277]], "relaxed_in": "r²SCAN+rVV10", "starting_structure": "a calculated one from the Materials Project"}, "ground_state": {"method": "r²SCAN+rVV10", "program": "our DFT code", "energy_above_hull_meV_per_atom": 0, "magnetic_order": "none"}, "notes_on_the_results": {"notes": ["Charges from +2 to 0 were calculated, in a supercell of 56 atoms whose images lie 11.8 Å apart. There, at one mean-value k-point, away from Γ, VASP relaxed seven defect structures with PBEsol, and then, with r²SCAN+rVV10, the best at each charge that the defect held. A relaxation stops, often at its first step in the second functional, once it is predicted to gain under 4 meV more in the first or 8 meV in the second, and that gain is counted. One that runs out of steps may have up to 50 meV left. The size correction (after Kumagai and Oba) uses a static permittivity of 10.3 to 18.2 by axis. Of three sites it is on the one that is lowest at a charge of +2, by 0.25 and 0.47 eV in PBEsol. Its other charges were started only there, and on another site its levels may differ.", "VASP then ran HSE06 on three of the defect's structures and on the perfect cell, with the atoms held. Those are the states that were stable in r²SCAN or might become so, and the hybrid hasn't tested any other charge. The valence-band top is the perfect cell's highest level, moved by r²SCAN's step from its k-point to the true top, and the gap of 3.2 eV is HSE06's by our DFT code.", "As the Fermi level rises through the gap, the defect's charge goes from +2 to +1, then 0. (+2/+1) lies 1.00 eV above the valence-band top and 2.25 eV below the conduction-band bottom. (+1/0) lies 1.09 eV above the valence-band top and 2.16 eV below the conduction-band bottom. No negative state was found to be stable in the gap.", "Counting from the valence-band top, the study from r²SCAN+rVV10's energies, in the same gap, has (+2/+1) at 0.86 eV; (+1/0) at 1.04 eV.", "At a charge of +2, its nearest Si (at first 2.26 Å away) moves about 0.5 Å outwards. At a charge of +1, with one unpaired electron and 92% of the atoms' spin on one Si and three Se, its nearest Si (at first 2.26 Å away) moves about 0.05 Å inwards. At a charge of 0, its nearest Si (at first 2.26 Å away) moves about 0.4 Å inwards.", "No run was made at a negative charge, since the search stops where PBEsol shows no level of the defect's own for more electrons, so such a state isn't ruled out.", "The study in r²SCAN has these doubts, which the hybrid hasn't tested. With the Fermi level at the conduction-band bottom, Si on Se's site and a distant vacancy of Si together cost 2.5 eV less, so there this vacancy may turn into such a pair.", "The charge +1 is stable by only 0.05 eV, which is within this method's error, so it may not be stable at all. HSE06 often makes so wide a gap too narrow, by a few tenths of an eV or, in the widest, by over 2 eV, so levels may lie further from one edge or both than is given, and one just inside the true gap may be missed.", "The remaining notes are on the crystal's structure and ground state.", "Learned potentials relaxed some other structures of this formula and put them higher, and DFT didn't calculate them, so one may still be lower."]}, "run_times": {"this_property": ["Our DFT code, r²SCAN single point, 2 runs (14 atoms): 5 s (24 k-points) and 21 s (96 k-points) on 4 vCPUs.", "Our DFT code, r²SCAN single point with band energies, 4 runs (14 atoms): from 14 s (24 k-points, bands at 11 k-points) to 31 s (24 k-points, bands at 75 k-points) on 4 vCPUs, summing to 90 s.", "Our DFT code, HSE06 single point with band energies (14 atoms, 24 k-points, bands at 1 k-point): 2.8 min on 16 vCPUs (AMD EPYC).", "Our DFT code, r²SCAN DFPT Γ-point phonons, permittivity and Born charges with their ground state (14 atoms, 36 k-points, 96-point k-mesh for the density and further k-points of its own for the field's response): 2.9 min on 16 vCPUs (AMD EPYC).", "pydefect, finite-size charge corrections, 10 runs: 2 to 3 s each on 4 vCPUs, summing to 21 s.", "Its runs, timed or not, include those on the perfect crystal, and the semilocal search for the defect's structures."]}}